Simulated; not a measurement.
{"formula": "Ca3TeSe2", "space_group": "P-3m1", "property": "lattice thermal conductivity", "of": {"temperature_K": 600}, "method": {"name": "the phonons' Boltzmann equation with three-phonon, four-phonon and isotope scattering, and wave-like tunnelling between branches, on forces from r²SCAN+rVV10", "program": "The DFT code, phono3py 4.13 and FourPhonon 1.3, with our own scripts for the force constants", "known_error": "In our test of r²SCAN near 300 K on 44 crystals that are bonded in three dimensions, it lay typically 13% above single crystals' measured values and 50% above polycrystals', and one in ten was off by a factor of 2."}, "notes": ["Te and Se are ordered here on sites with like surroundings, over which a real sample may mix them at random. The conductivity is the ordered model's. Scattering by disorder is left out, so the disordered alloy's may be several times lower, above all where it mixes unlike masses.", "The conductivity is a mean over directions, for the perfect lattice as it is at 0 K, whether or not that survives to this temperature.", "The force constants were fitted to the forces in 124 randomly displaced supercells, with Born charges found by perturbation theory with r²SCAN.", "The strongest bonds set the cubic forces' share, which says little of a loosely held atom.", "The carriers' medians are weighted by the heat that each mode carries, and that of the free path needn't be the product of the other two. These medians follow whichever modes still carry the heat, so more scattering can raise them.", "Branches are counted from the lowest at each wavevector.", "The phonons' mesh has 2,023 wavevectors, and a listed mode's share of the heat is that of all its equivalent wavevectors together. The modes nearest Γ also stand for the longer waves that the mesh misses, so their shares, and those of the lowest frequencies, depend on the mesh. The four-phonon rates are sampled at random, so the lifetime and share of a mode that is scattered mostly that way can be far off.", "Tunnelling between branches is in the conductivity, and is left out of the shares of the heat and of the medians.", "An element's sites are numbered in the order in which the structure lists them.", "Wavevectors q are in the reciprocal axes of the conventional cell.", "The values leave out spin–orbit coupling.", "The remaining notes are on the crystal's structure and ground state.", "The gap in r²SCAN+rVV10 is typically 20 to 30% too narrow, by our tests.", "With spin–orbit coupling a gap in r²SCAN+rVV10 is usually too narrow, so it needn't be nearer the real one than the gap without."], "structure": {"cell": {"a": 4.276, "c": 10.509}, "sites": [["Ca", "1a", 0, 0, 0], ["Ca", "2d", "1/3", "2/3", 0.3185], ["Te", "1b", 0, 0, 0.5], ["Se", "2d", "1/3", "2/3", 0.8405]], "relaxed_in": "r²SCAN+rVV10", "starting_structure": "a calculated one from the Open Quantum Materials Database"}, "values": {"conductivity_W_per_m_K": 3.5, "conductivity_by_axis_W_per_m_K": {"a": 3.5, "b": 3.5, "c": 3.5}, "isotopically_pure_conductivity_W_per_m_K": 3.5, "conductivity_in_100_nm_grains_W_per_m_K": 2.6, "conductivity_by_axis_within_one_100_nm_grain_W_per_m_K": {"a": 2.6, "b": 2.6, "c": 2.4}, "frequency_below_which_heat_is_carried_in_100_nm_grains_cm-1": {"50%": 75, "90%": 136}, "percent_of_heat_by_the_lowest_three_branches_in_100_nm_grains": 57, "lattice_thermal_diffusivity_mm2_per_s": 2.3, "isochoric_heat_capacity_MJ_per_m3_K": 1.48, "heat_carriers": {"median_free_path_nm": 16, "median_speed_km_per_s": 2.3, "median_lifetime_ps": 6.6, "percent_of_heat_capacity_that_carries_half_the_heat": 2.4}, "frequency_below_which_heat_is_carried_cm-1": {"50%": 58, "90%": 123}, "percent_of_heat_by_frequency_cm-1": {"0 to 20": 10, "20 to 40": 21, "40 to 60": 20, "60 to 80": 15, "80 to 100": 13, "100 to 120": 10, "120 to 140": 4, "140 to 160": 1, "160 to 180": 2, "over 180": 4}, "percent_of_heat_by_branch": {"1": 30, "2": 19, "3": 18, "4": 7, "5": 8, "6": 5, "7 to 18": 13}, "modes_that_carry_the_most_heat": [{"branch": 2, "at": "q = (1/17, 0, 1/7)", "equivalent_wavevectors": 6, "frequency_cm-1": 18, "speed_km_per_s": 2.5, "lifetime_ps": 180, "percent_of_heat": 3.9}, {"branch": 1, "at": "q = (1/17, 0, 1/7)", "equivalent_wavevectors": 6, "frequency_cm-1": 17, "speed_km_per_s": 2.5, "lifetime_ps": 160, "percent_of_heat": 3.4}, {"branch": 1, "at": "q = (1/17, 1/17, 0)", "equivalent_wavevectors": 6, "frequency_cm-1": 23, "speed_km_per_s": 2.5, "lifetime_ps": 140, "percent_of_heat": 2.7}, {"branch": 3, "at": "q = (0, 0, 1/7)", "equivalent_wavevectors": 2, "frequency_cm-1": 21, "speed_km_per_s": 4.5, "lifetime_ps": 92, "percent_of_heat": 2.4}, {"branch": 1, "at": "q = (2/17, 1/17, 1/7)", "equivalent_wavevectors": 12, "frequency_cm-1": 36, "speed_km_per_s": 2.2, "lifetime_ps": 63, "percent_of_heat": 1.6}, {"branch": 3, "at": "q = (0, 1/17, 1/7)", "equivalent_wavevectors": 6, "frequency_cm-1": 32, "speed_km_per_s": 4.6, "lifetime_ps": 20, "percent_of_heat": 1.5}, {"branch": 3, "at": "q = (1/17, 0, 0)", "equivalent_wavevectors": 6, "frequency_cm-1": 25, "speed_km_per_s": 4.8, "lifetime_ps": 15, "percent_of_heat": 1.4}, {"branch": 1, "at": "q = (1/17, 1/17, 2/7)", "equivalent_wavevectors": 12, "frequency_cm-1": 32, "speed_km_per_s": 2.4, "lifetime_ps": 45, "percent_of_heat": 1.3}], "heat_capacity_weighted_anharmonic_linewidth_percent_of_frequency": 2.6, "that_linewidth_without_four_phonon_scattering_percent": 1.5, "cubic_forces_at_classical_thermal_displacements_percent_of_harmonic": 27, "four_phonon_percent_of_heat_carrying_phonons_scattering": 16, "tunnelling_percent_of_conductivity": 5}, "ground_state": {"method": "r²SCAN+rVV10", "program": "dft", "energy_above_hull_meV_per_atom": 18, "magnetic_order": "none"}, "notes_on_the_results": {"notes": ["The conductivity would be 25% higher without four-phonon scattering, and unchanged in the relaxation-time approximation.", "Our own correction for the longest sound waves, which phono3py's mesh samples poorly, gives 7% of the conductivity.", "The grains' walls are taken to scatter every phonon. The conductivity in grains includes 0.18 W/(m K) of tunnelling, which was calculated again with the walls' scattering added to the modes' widths. The values by axis within one grain include tunnelling.", "Tunnelling isn't calculated again for the mean values without four-phonon scattering and with one isotope of each element, but is held at 0.18 W/(m K).", "By the fitted force constants, the lowest optical mode at Γ is 85 cm⁻¹, moving the atoms mostly perpendicular to c, with 53% of its kinetic energy on Te, 31% on Se and 17% on Ca (15% on Ca1); and the lowest mode of the waves that double the cell, at A, is 46 cm⁻¹, moving the atoms mostly perpendicular to c, with 61% of its kinetic energy on Te, 24% on Ca (24% on Ca2) and 15% on Se. A mode can be low because its atoms are heavy, so these shares needn't show which atom is held most loosely.", "A separate calculation of its harmonic spectrum, by frozen waves, found no imaginary mode at its own wavevectors."]}, "run_times": {"this_property": ["Drawing of randomly displaced supercells: 1 s on 4 vCPUs (AMD EPYC).", "r²SCAN+rVV10 single point, 94 runs: from 7 s (24 atoms, 12 k-points) to 27 s (30 atoms, 36 k-points) on 16 vCPUs, summing to 17 min.", "r²SCAN+rVV10 single point, 34 runs: from 12 s to 22 s (both of those: 18 atoms, 16 k-points) on 4 vCPUs (AMD EPYC), summing to 10 min.", "r²SCAN DFPT permittivity and Born charges with their ground state (6 atoms, 144 k-points, further k-points of its own for the field's response): 19 s on 16 vCPUs (AMD EPYC).", "phono3py and FourPhonon, phonon Boltzmann transport with three-phonon scattering and randomly sampled four-phonon processes, after a fit of force constants to given forces (6 atoms, 2,023 three-phonon q-points): 3.4 min on 16 vCPUs (AMD EPYC).", "Together these used 6.1 vCPU-hours."]}}